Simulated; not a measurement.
{"formula": "K2Cd3O4", "space_group": "C2/c", "property": "relaxed structure and formation energy", "method": {"name": "r²SCAN", "program": "dft", "known_error": "On oxides and halides in our tests, it missed measured formation enthalpies by 0.07 eV per atom and volumes by 1% on average. Its competing phases and elements may have used any of our builds. Put on one zero, their energies agreed within 0.13 meV per atom in nine of ten, but about one magnetic run in fifty ended in another state."}, "notes": ["A learned potential took the relaxation's first steps, and DFT finished it. No distortion of lower symmetry was looked for, except any that an order of spins or orbitals brings, so the crystal may be unstable against one.", "The hull is built from a list of measured and predicted phases of these elements, in the same method. Most of those were relaxed by a learned potential and then loosely by DFT, which in a few left the potential's cell as it was.", "A label such as Cd1 counts that element's sites, in the structure's order.", "The formation energy is relative to bcc K, hcp Cd and O₂ molecules.", "Our list of phases has no other structure of this formula, so none was compared.", "The gap of an oxide of Zn, Cd, In or tetravalent Sn in r²SCAN is often half the real one."], "values": {"formation_energy_eV_per_atom": -1.264, "energy_above_hull_meV_per_atom": 15, "cohesive_energy_eV_per_atom": 3.07, "band_gap_eV": 1.24, "gap_is_direct": true, "least_direct_gap_eV": 1.24, "density_g_per_cm3": 5.13, "volume_Å3_per_atom": 17.26, "magnetic_order": "none", "dimensions_of_bonding": 3, "is_polar": false, "nearest_neighbours_Å": {"Cd–O": 2.15, "K–O": 2.63}, "neighbours": {"K": "5 O (4 at 2.63 to 2.79 and 1 at 3.26 Å) [1 more O at 3.62 Å]", "Cd1": "4 O (2 at 2.21 and 2 at 2.29 Å) [CdO₄, with angles of 87, 91, 123 and 136°]", "Cd2": "4 O at 2.15 to 2.23 Å [CdO₄, with angles of 88 to 134°]", "O1": "3 Cd (1 at 2.21, 1 at 2.22 and 1 at 2.29 Å) and 3 K (2 at 2.70 and 1 at 2.79 Å)", "O2": "3 Cd (1 at 2.15, 1 at 2.21 and 1 at 2.23 Å) and 2 K at 2.63 and 3.26 Å"}, "shortest_distances_of_other_pairs_Å": {"Cd–Cd": 3.18, "K–Cd": 3.36, "K–K": 3.39}, "lowest_mixture_of_other_formulas": [{"formula": "K2Cd2O3", "space_group": "P2_1/c", "share_of_atoms": 0.778, "formation_energy_eV_per_atom": -1.286, "structure_is_from": "the Materials Project"}, {"formula": "CdO", "space_group": "Fm-3m", "share_of_atoms": 0.222, "formation_energy_eV_per_atom": -1.257, "structure_is_from": "the Materials Project"}], "energy_above_that_mixture_meV_per_atom": 15}, "structure": {"cell": {"a": 15.845, "b": 6.34, "c": 6.44, "beta": 106.19}, "sites": [["K", "8f", 0.1041, 0.0838, 0.4421], ["Cd", "4e", 0, 0.5429, 0.25], ["Cd", "8f", 0.1883, 0.3971, 0.095], ["O", "8f", 0.0518, 0.2908, 0.0621], ["O", "8f", 0.1978, 0.3094, 0.7674]], "relaxed_in": "r²SCAN", "before_relaxation": {"source": "a guess, made by putting other elements into another crystal's structure, and relaxing or resizing it with learned potentials", "space_group": "C2/c", "cell": {"a": 15.476, "b": 6.614, "c": 6.351, "beta": 106.32}, "sites": [["K", "8f", 0.1066, 0.0926, 0.4502], ["Cd", "4e", 0, 0.5363, 0.25], ["Cd", "8f", 0.1881, 0.3904, 0.0945], ["O", "8f", 0.0488, 0.2887, 0.0581], ["O", "8f", 0.2027, 0.3264, 0.7638]]}}, "notes_on_the_results": {"notes": ["Through its 4 O, Cd1 shares edges with 2 Cd, and corners with 4 Cd (Cd–O–Cd 93 to 103°). Through its 4 O, Cd2 shares an edge with 1 Cd, and corners with 6 Cd (Cd–O–Cd 93 to 131°). That count leaves out K.", "No moments survive from a start with parallel spins.", "The band gap is direct, at Γ."]}, "run_times": {"relaxation_and_ground_state": ["The learned potential PET-MAD, first guess at the structure, which DFT may not use (18 atoms): 10 s on 4 vCPUs (AMD EPYC).", "r²SCAN single point (18 atoms, 32 k-points, spin-polarised): 53 s on 4 vCPUs (Intel Xeon).", "r²SCAN single point (18 atoms, 120 k-points): 8 s on 16 vCPUs (Intel Xeon).", "r²SCAN relaxation (18 atoms, 32 k-points, 4 steps): 9 s on 16 vCPUs (Intel Xeon).", "r²SCAN single point with band energies (18 atoms, 32 k-points, bands at 85 k-points): 16 s on 16 vCPUs (Intel Xeon).", "r²SCAN single point with band energies (18 atoms, 32 k-points, bands at 5 k-points): 24 s on 4 vCPUs (Intel Xeon).", "Together these used 15 vCPU-minutes."]}}